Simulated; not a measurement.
{"formula": "Y6Ge2Te3S", "space_group": "C2/m", "property": "surface energy and work function", "of": {"face": "(1 1 -2)", "termination": "3 Y, with Ge2Te3S at 0.13 Å beneath it as cut"}, "method": {"name": "r²SCAN+rVV10 on a slab", "program": "dft", "known_error": "In our r²SCAN tests, work functions were 0.2 eV too low on average and up to 0.7 (37 faces of 16 crystals), and five elements' mean surface energies within 21% of measurement; compounds' are untested."}, "notes": ["The surface stress is rough: in our test on one face of a metal, it went from 0.8 to 1.9 N/m with the mesh and the thickness.", "The cut breaks 5.6 Y–Te (3.11 to 3.13 Å), 3.8 Y–Ge (2.84 to 2.87 Å) and 1.9 Y–S (2.85 Å) bonds per nm², for the two new faces together.", "The slab is bare and stoichiometric. A learned potential (PET-OMat) chose its cut and starting positions, from which r²SCAN+rVV10 relaxed it. A reconstruction may have been missed, and no other thickness was tried.", "The values leave out spin–orbit coupling."], "values": {"surface_energy_J_per_m2": 0.77, "work_function_eV": 3.26, "tensile_surface_stress_averaged_over_directions_N_per_m": 1.2, "outer_atoms_move_out_from_slab_middle_A": {"Y": -0.21}}, "structure": {"cell": {"a": 18.503, "b": 4.177, "c": 8.514, "beta": 105.04}, "sites": [["Y", "4i", 0.1603, 0, 0.6007], ["Y", "4i", 0.173, 0, 0.0647], ["Y", "4i", 0.4917, 0, 0.269], ["Ge", "4i", 0.3344, 0, 0.1704], ["Te", "2a", 0, 0, 0], ["Te", "4i", 0.3349, 0, 0.6665], ["S", "2c", 0, 0, 0.5]], "relaxed_in": "r²SCAN+rVV10", "starting_structure": "a calculated one from the Alexandria database", "slab": {"atoms": 48, "thickness_A": 11.9, "surface_cell": {"a": 9.48, "b": 11.93, "gamma": 70.4}}}, "ground_state": {"method": "r²SCAN+rVV10", "program": "dft", "energy_above_hull_meV_per_atom": 15, "magnetic_order": "none"}, "run_times": {"this_property": ["The learned potential PET-OMat, first guess at the structure, which DFT may not use (12 atoms): 9 s on 4 vCPUs (AMD EPYC).", "The learned potential PET-OMat, screening and relaxations of candidate slabs, 3 runs (at most 112 atoms): from 55 s (1 face) to 5.0 min (16 faces) on 16 vCPUs (AMD EPYC), summing to 7.1 min.", "r²SCAN+rVV10 relaxation in a fixed cell, 5 runs (cell with vacuum): from 52 s (24 atoms, 45 k-points, 5 steps) to 1.9 min (24 atoms, 36 k-points, 5 steps) on 16 vCPUs (Intel Xeon), summing to 6.7 min.", "r²SCAN+rVV10 single point, 9 runs: from 23 s (12 atoms, 624 k-points) to 2.6 min (48 atoms, 30 k-points, cell with vacuum) on 16 vCPUs, summing to 11 min.", "Together these used 6.7 vCPU-hours.", "These runs were for 5 cuts of its faces together."]}}